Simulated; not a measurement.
{"formula": "Al2SbAs", "space_group": "P-4m2", "property": "a dopant's or impurity's charge states, levels and formation energy", "of": {"defect": "Na on Al's site"}, "series": ["Guests on Al's site in Al2SbAs (P-4m2)", "Na on Al's site in different crystals"], "results": {"r²SCAN+rVV10": {"method": {"name": "r²SCAN+rVV10 supercell at one k-point, searched from several starting structures in PBEsol, corrected for its size, and set against HSE06's band edges, with the energies of the states that are stable or nearly so from a larger supercell of 96 atoms at four k-points", "program": "VASP 6.6.1 for the supercells and the alignment of the band edges, and our DFT code for the host's permittivities, gap in HSE06 and competing phases, with our own scripts for the search, the relaxations and the size correction", "known_error": "As it's run here, against 16 measured levels of s and p elements on a site (12 in Si or Ge), this method was 0.09 eV off on average, or 7% of the gap (34% at worst), where guessing mid-gap is 31% off. That passed our mark. It gave no value for 2 more. The tests of the method as it's run here weren't blind: the calculation, and our rules for which values count, were refined after results on those cases had been seen, though nothing was fitted to them. Localised holes have come out as much as 0.8 eV too deep, which for Zn in Ga₂O₃ was 108% of the measured depth. Formation energies were checked only for 8 interstitial 3d metals in Si, and were 0.43 eV (16%) from measured ones on average, and mostly too low.", "formation_energies": "They are VASP's, all raised by 0.07 eV, which is our DFT code's difference from it on single points at a charge of −2, each with its own elements. That is because VASP's PAW files here are lighter."}, "values": {"host_band_gap_in_HSE06_eV": 1.33, "stable_charges": [-1, -2], "further_charges_may_be_stable": true, "transition_levels": [{"charges": "-1/-2", "rests_on": "the carrier's orbital in the distorted cell without it, which avoids self-interaction", "above_valence_band_eV": 0.94, "below_conduction_band_eV": 0.39, "kind": "hole localised at the defect"}], "formation_energy_with_fermi_level_at_valence_band_top_eV": {"-1": 2.89, "-2": 3.83}, "formation_energy_with_fermi_level_in_mid_gap_eV": 2.22, "growth_for_these_energies": {"favours_the_defect": "most", "chemical_potentials_from_elements_at_0_K_eV": {"Na": -0.88, "Al": -0.48}, "in_equilibrium_with": ["the phases into which the crystal would decompose, in its place", "elemental Sb", "solid AlSb from the Materials Project", "solid Na₇Al₂Sb₅ from the Materials Project"]}, "unpaired_electrons": {"-1": 1, "-2": 0}}, "bader_charges": {"method": "Bader's partition of r²SCAN+rVV10's density in our DFT code, on VASP's structures and spins, in units of e. They are usually much smaller than formal charges.", "by_the_cell's_charge": {"+1": {"guest": 0.81, "atom_that_it_replaces": 1.99, "nearest_neighbours": [{"element": "Sb", "count": 2, "mean_charge": -1.27, "in_the_perfect_crystal": -1.91}, {"element": "As", "count": 2, "mean_charge": -1.89, "in_the_perfect_crystal": -2.06}]}, "−2": {"guest": 0.78, "atom_that_it_replaces": 1.99, "nearest_neighbours": [{"element": "Sb", "count": 2, "mean_charge": -1.87, "in_the_perfect_crystal": -1.91}, {"element": "As", "count": 2, "mean_charge": -2.08, "in_the_perfect_crystal": -2.06}]}}}, "second_code": {"method": "Our DFT code repeated the stable states in r²SCAN+rVV10 as single points on VASP's structures and spins, with its own PAW files and its own energies of the elements. It then searched each for a lower electronic state, with the spin free and the atoms held. The structures, the band edges, any change in a larger supercell and any hydrogen-like estimate are taken from the first calculation, so those aren't checked. For a localised carrier only the closed shell at its structure was repeated, since its energy is taken from that.", "levels_above_valence_band": {"(−1/−2)": {"VASP_eV": 0.94, "dft_eV": 0.92, "difference_as_percent_of_the_gap": -1.4}}, "formation_energy_from_the_elements_in_mid_gap": {"VASP_eV": 1.75, "dft_eV": 1.82, "difference_as_percent": 3.8}, "search_by_charge": {"+1": "It found no state more than 0.05 eV lower.", "−2": "It found no state more than 0.05 eV lower."}}}, "HSE06": {"method": {"name": "HSE06 supercell at one k-point, with the atoms relaxed from where r²SCAN+rVV10 left them after a search in PBEsol, and corrected for its size, with r²SCAN+rVV10's changes of energy in a larger supercell of 96 atoms at four k-points", "program": "Our DFT code, after the semilocal runs in VASP 6.6.1, with our own scripts for the search, the relaxations and the size correction", "known_error": "As it's run here, against 18 measured levels of s and p elements on a site (13 in Si or Ge), this method was 0.08 eV off on average, or 9% of the gap (36% at worst), and mostly too high, where guessing mid-gap is 32% off. That passed our mark. The tests of the method as it's run here weren't blind: the calculation, and our rules for which values count, were refined after results on those cases had been seen, though nothing was fitted to them. It usually binds a localised hole less deeply than the study in r²SCAN does."}, "values": {"host_band_gap_eV": 1.34, "stable_charges": [0, -1, -2], "further_charges_may_be_stable": true, "transition_levels": [{"charges": "0/-1", "above_valence_band_eV": 0.28, "below_conduction_band_eV": 1.06, "doubt": "Its hole may be widely spread, which in so small a cell makes it too deep"}, {"charges": "-1/-2", "above_valence_band_eV": 0.86, "below_conduction_band_eV": 0.49}]}}, "DD-RSH-CAM": {"method": {"name": "DD-RSH-CAM supercell at one k-point, with the atoms relaxed from where r²SCAN+rVV10 left them after a search in PBEsol, and corrected for its size, with r²SCAN+rVV10's changes of energy in a larger supercell of 96 atoms at four k-points", "program": "Our DFT code, after the semilocal runs in VASP 6.6.1, with our own scripts for the search, the relaxations and the size correction", "known_error": "As it's run here, against 16 measured levels of s and p elements on a site (13 in Si or Ge), this method was 0.10 eV off on average, or 10% of the gap (42% at worst), and mostly too high, where guessing mid-gap is 31% off. That passed our mark. It gave no value for 2 more. The tests of the method as it's run here weren't blind: the calculation, and our rules for which values count, were refined after results on those cases had been seen, though nothing was fitted to them. Localised holes have come out over 1 eV too deep, which for Li in MgO is over 150% of the measured depth."}, "values": {"host_band_gap_eV": 1.42, "stable_charges": [0, -1, -2], "further_charges_may_be_stable": true, "transition_levels": [{"charges": "0/-1", "above_valence_band_eV": 0.34, "below_conduction_band_eV": 1.08, "doubt": "Its hole may be widely spread, which in so small a cell makes it too deep"}, {"charges": "-1/-2", "above_valence_band_eV": 0.92, "below_conduction_band_eV": 0.5}]}}}, "formation_energy_from_the_elements_in_mid_gap": {"about": "The guest comes from its element at 0 K, and any atom that it replaces returns to its own, so no compound limits their chemical potentials. The Fermi level is in the middle of HSE06's gap, and each method has its own lowest charge there. The elements have r²SCAN's structures and magnetic orders in each method, but for weak moments and moves worth under 0.05 eV, and any change that r²SCAN found in a larger supercell is added in each. Unless it's noted otherwise, the r²SCAN and rev-vdW-DF2 values are VASP's, shifted by our DFT code's difference from it on single points in r²SCAN. The HSE06 value comes from the same code and supercells as its levels, with no dispersion forces. The rev-vdW-DF2 value comes from single points in VASP on r²SCAN's structures and spins, at each charge within 0.5 eV of the lowest in r²SCAN. HSE06's and rev-vdW-DF2's formation energies haven't been checked against measurements.", "r²SCAN+rVV10": {"program": "VASP, shifted towards our DFT code", "charge": -1, "energy_eV": 1.82}, "HSE06": {"program": "our DFT code", "charge": -1, "energy_eV": 2.04, "by_charge_with_fermi_level_at_valence_band_top_eV": {"0": 2.44, "−1": 2.71, "−2": 3.57}}, "rev-vdW-DF2": {"no_value": "In r²SCAN the state in mid-gap has a localised carrier that this functional isn't expected to hold, so it wasn't run."}, "agreement": {"on_the_sign": "they agree", "spread_as_percent_of_the_mean_size": 11}}, "explaining_quantities": {"about": "These are for the first supercell, and the charges that came out stable, except those whose energy is only an estimate. Each functional relaxes from the last one's structure, and stops once it's predicted to gain under 8 meV more (16 in r²SCAN, after its first step), so distances may be a few hundredths of an Å off its own minimum, or still the last one's. One k-point can split bonds that should be equal, by as much as 6% for a soft centre in a narrow gap, and so a splitting of that size doesn't show a real distortion. A guest's move off its site may be false too. Orbitals are Kohn–Sham ones at the supercell's one k-point, which misses the band edges, and count from that functional's own valence-band top with no correction for the cell's charge, so they aren't transition levels. The nearest atoms needn't all be bonded.", "host_band_edges_on_r²SCAN+rVV10's_structure_with_the_mean_potentials_aligned": {"r²SCAN+rVV10": {"valence_band_top_eV": 0.0, "conduction_band_bottom_eV": 1.02}, "HSE06": {"valence_band_top_eV": -0.25, "conduction_band_bottom_eV": 1.08}}, "host_static_permittivity_in_r²SCAN_principal_values": [11.1, 11.1, 11.2], "r²SCAN+rVV10": {"moments_and_shares": "within VASP's atomic spheres", "nearest_atoms_of_the_replaced_atom_Å": {"As": [2.49, 2.5], "Sb": [2.63, 2.63]}, "by_charge": {"+1": {"is_settled": false, "nearest_atoms_Å": {"As": [2.66, 2.69], "Sb": [3.13, 3.14]}, "guest_off_its_site_Å": 1.04, "largest_move_of_a_host_atom_Å": 0.8, "the_cell's_moment_μB": 1, "moment_on_the_guest_μB": 0.01, "highest_filled_orbital": {"eV": -0.19, "percent_on_the_guest": 2}, "lowest_empty_orbital": {"eV": 0.06, "percent_on_the_guest": 2}}, "-1": {"nearest_atoms_Å": {"As": [2.64, 2.64], "Sb": [2.91, 2.92]}, "guest_off_its_site_Å": 0.41, "largest_move_of_a_host_atom_Å": 0.35, "percent_of_the_trapped_carrier_on_the_guest": 1}, "-2": {"nearest_atoms_Å": {"As": [2.65, 2.66], "Sb": [2.86, 2.87]}, "guest_off_its_site_Å": 0.39, "largest_move_of_a_host_atom_Å": 0.35, "the_cell's_moment_μB": 0, "highest_filled_orbital": {"eV": 0.45, "percent_on_the_guest": 1}, "lowest_empty_orbital": {"eV": 1.6, "percent_on_the_guest": 0}}}}, "HSE06": {"moments_and_shares": "Hirshfeld's and Voronoi's, in our DFT code", "nearest_atoms_of_the_replaced_atom_Å": {"As": [2.5, 2.5], "Sb": [2.62, 2.62]}, "by_charge": {"+1": {"is_settled": false, "nearest_atoms_Å": {"As": [2.65, 2.71], "Sb": [3.14, 3.15]}, "guest_off_its_site_Å": 1.04, "largest_move_of_a_host_atom_Å": 0.82, "the_cell's_moment_μB": 1, "moment_on_the_guest_μB": 0.04, "highest_filled_orbital": {"eV": -0.21, "percent_on_the_guest": 4}, "lowest_empty_orbital": {"eV": 0.37, "percent_on_the_guest": 6}}, "0": {"nearest_atoms_Å": {"As": [2.67, 2.73], "Sb": [3.02, 3.03]}, "guest_off_its_site_Å": 0.72, "largest_move_of_a_host_atom_Å": 0.73, "the_cell's_moment_μB": 2, "moment_on_the_guest_μB": 0.06, "highest_filled_orbital": {"eV": -0.01, "percent_on_the_guest": 3}, "lowest_empty_orbital": {"eV": 0.43, "percent_on_the_guest": 6}}, "-1": {"nearest_atoms_Å": {"As": [2.65, 2.65], "Sb": [2.93, 2.94]}, "guest_off_its_site_Å": 0.41, "largest_move_of_a_host_atom_Å": 0.35, "the_cell's_moment_μB": 1, "moment_on_the_guest_μB": 0.03, "highest_filled_orbital": {"eV": 0.04, "percent_on_the_guest": 4}, "lowest_empty_orbital": {"eV": 0.88, "percent_on_the_guest": 5}}, "-2": {"nearest_atoms_Å": {"As": [2.66, 2.66], "Sb": [2.85, 2.86]}, "guest_off_its_site_Å": 0.38, "largest_move_of_a_host_atom_Å": 0.35, "the_cell's_moment_μB": 0, "highest_filled_orbital": {"eV": 0.39, "percent_on_the_guest": 5}, "lowest_empty_orbital": {"eV": 1.94, "percent_on_the_guest": 1}}}}, "DD-RSH-CAM": {"moments_and_shares": "Hirshfeld's and Voronoi's, in our DFT code", "nearest_atoms_of_the_replaced_atom_Å": {"As": [2.5, 2.5], "Sb": [2.62, 2.62]}, "by_charge": {"+1": {"is_settled": false, "nearest_atoms_Å": {"As": [2.65, 2.7], "Sb": [3.13, 3.14]}, "guest_off_its_site_Å": 1.05, "largest_move_of_a_host_atom_Å": 0.82, "the_cell's_moment_μB": 1, "moment_on_the_guest_μB": 0.04, "highest_filled_orbital": {"eV": -0.21, "percent_on_the_guest": 4}, "lowest_empty_orbital": {"eV": 0.48, "percent_on_the_guest": 6}}, "0": {"nearest_atoms_Å": {"As": [2.67, 2.73], "Sb": [3.01, 3.02]}, "guest_off_its_site_Å": 0.72, "largest_move_of_a_host_atom_Å": 0.73, "the_cell's_moment_μB": 2, "moment_on_the_guest_μB": 0.06, "highest_filled_orbital": {"eV": 0.0, "percent_on_the_guest": 4}, "lowest_empty_orbital": {"eV": 0.54, "percent_on_the_guest": 6}}, "-1": {"nearest_atoms_Å": {"As": [2.63, 2.64], "Sb": [2.94, 2.95]}, "guest_off_its_site_Å": 0.5, "largest_move_of_a_host_atom_Å": 0.43, "the_cell's_moment_μB": 1, "moment_on_the_guest_μB": 0.03, "highest_filled_orbital": {"eV": 0.03, "percent_on_the_guest": 4}, "lowest_empty_orbital": {"eV": 0.99, "percent_on_the_guest": 5}}, "-2": {"nearest_atoms_Å": {"As": [2.65, 2.65], "Sb": [2.85, 2.85]}, "guest_off_its_site_Å": 0.38, "largest_move_of_a_host_atom_Å": 0.34, "the_cell's_moment_μB": 0, "highest_filled_orbital": {"eV": 0.4, "percent_on_the_guest": 5}, "lowest_empty_orbital": {"eV": 2.01, "percent_on_the_guest": 1}}}}}, "structure": {"host": {"relaxed_in": "r²SCAN+rVV10", "relaxed_by": "our DFT code", "cell": {"a": 4.179, "c": 5.918}, "sites": [["Al", "2g", 0, 0.5, 0.2691], ["Sb", "1a", 0, 0, 0], ["As", "1c", 0.5, 0.5, 0.5]], "starting_structure": "an ordered model of a disordered alloy, made by putting other elements into a structure from the Materials Project or the Crystallography Open Database and relaxing it with the learned potential PET-OMat"}, "defect_in_r²SCAN+rVV10": {"supercell_vectors_Å": [[-4.179, -8.358, -5.918], [4.179, -8.358, 5.918], [-8.358, 4.179, 5.918]], "the_16_nearest_atoms_from_the_guest_by_charge_Å": {"+1, not settled": [["As", -2.63, 0.04, 0.42], ["As", 2.57, 0.04, 0.79], ["Sb", -0.19, -1.65, -2.65], ["Sb", -0.17, 1.69, -2.64], ["Al", 2.0, -2.11, 1.82], ["Al", 1.97, 2.18, 1.83], ["Al", -2.4, -2.01, 1.7], ["Al", -2.42, 2.09, 1.72], ["Sb", -0.22, -2.04, 3.24], ["Sb", -0.24, 2.1, 3.26], ["Al", -0.12, -3.91, -0.91], ["Al", -0.19, 3.95, -0.91], ["Al", 4.2, 0.05, -0.99], ["As", 1.98, -4.14, 0.42], ["As", 1.92, 4.18, 0.39], ["Al", -4.54, 0.04, -1.04]], "-1": [["As", -2.41, -0.02, 1.07], ["As", 2.4, 0.0, 1.11], ["Sb", 0.0, 1.99, -2.12], ["Sb", 0.0, -2.03, -2.1], ["Al", -2.19, 2.03, 2.33], ["Al", -2.17, -2.07, 2.33], ["Al", 2.16, 2.05, 2.37], ["Al", 2.19, -2.06, 2.36], ["Al", -0.01, 4.02, -0.4], ["Al", 0.04, -4.06, -0.39], ["Al", 4.29, 0.01, -0.34], ["Al", -4.3, -0.03, -0.4], ["Sb", -0.01, 2.07, 3.86], ["Sb", 0.0, -2.09, 3.86], ["As", 2.05, 4.1, 0.96], ["Al", 2.11, 2.07, -3.64]], "-2": [["As", 2.4, 0.0, 1.13], ["As", -2.42, -0.03, 1.09], ["Sb", -0.01, 2.02, -2.03], ["Sb", -0.03, -2.04, -2.01], ["Al", -2.2, 2.04, 2.34], ["Al", -2.17, -2.08, 2.35], ["Al", 2.18, 2.05, 2.38], ["Al", 2.19, -2.07, 2.37], ["Al", -0.01, 4.06, -0.44], ["Al", 0.05, -4.09, -0.43], ["Al", 4.28, 0.01, -0.33], ["Al", -4.3, -0.04, -0.4], ["Sb", -0.01, 2.07, 3.87], ["Sb", 0.0, -2.09, 3.88], ["Al", 2.05, 2.08, -3.59], ["Al", 2.03, -2.14, -3.57]]}}}, "notes": {"on all the methods": ["Charges from +2 to −2 were calculated, in a supercell of 48 atoms whose images lie 11.1 Å apart. There, at one mean-value k-point, away from Γ, VASP relaxed 59 defect structures with PBEsol, and then, with r²SCAN+rVV10, the best at each charge that the defect held. A relaxation stops, often at its first step in the second functional, once it is predicted to gain under 4 meV more in the first or 8 meV in the second (16 after its first step), and that gain is counted. One that runs out of steps may have up to 50 meV left. The size correction (after Kumagai and Oba) uses a static permittivity of 11.1 to 11.2 by axis. Of the structures in PBEsol, 28 began from random distortions, at charges of +2, +1, 0, −1 and −2, and one of these came to no usable end. Where PBEsol left other forms near the best there, the lowest few were relaxed in r²SCAN+rVV10 too. Last, five in PBEsol began from the best structure of a nearby charge. That stage found no clearly lower state that is counted. Since the first supercell's size can decide between close structures, three more of them, at charges of +1, 0 and −1, were relaxed in r²SCAN+rVV10 in a larger one too. No clearly lower state came of that.", "Only the nearest neighbours are listed, so longer bonds may be left out.", "Every value leaves out spin–orbit coupling, which in r²SCAN+rVV10 narrows the host's gap by 0.17 eV (17%).", "The host was relaxed with its symmetry kept. On a coarser k-mesh that both codes took, VASP's gap with the supercell's PAW files differs from our DFT code's in HSE06 by +0.025 eV (+1.9%), and in DD-RSH-CAM by +0.101 eV (+7.2%). The conduction-band bottom is set by our DFT code's gap, so depths below it from VASP's cells would change by as much against VASP's own.", "DD-RSH-CAM's share of exact exchange comes from the electronic permittivity in r²SCAN, and wasn't made self-consistent. Fitted to the screening in the random-phase approximation on r²SCAN's bands, its inverse range is 1.17 Å⁻¹.", "The search can still miss a lower structure. In 91 settled defects of a random sample, twelve further random starting structures at each charge that they held lowered the least energy at some Fermi level by over 0.1 eV in 11, in r²SCAN's first supercell. The median of those falls was 0.4 eV (17% of the gap), and the largest 1.9 eV. Counting unstable charges too, 27 of 424 states fell by over 0.1 eV. This record's values include no such further random structures.", "To scale any error here, 0.1 eV is 7.5% of this crystal's gap in HSE06. The tests and other runs of ours that the methods' notes cite mostly used earlier builds of the programs."], "on r²SCAN+rVV10": ["Aligned by the mean electrostatic potential, HSE06's valence-band top lies 0.25 eV below r²SCAN+rVV10's, and its conduction-band bottom 0.06 eV above r²SCAN+rVV10's, whose gap is 1.02 eV with the supercell's settings. Unless it is said below, a deep level stays put while those edges move, so its depth changes by that edge's shift.", "With r²SCAN+rVV10, VASP also relaxed the states that are stable or nearly so in a larger supercell, of 96 atoms whose images lie 14.5 Å apart, and corrected them likewise. That changed their energies by +0.11 eV at +1, +0.13 eV at 0, +0.18 eV at −1, +0.15 eV at −1 with the hole trapped and +0.01 eV at −2. In that cell they and the perfect crystal were last relaxed with four k-points in place of one, which by itself changed their energies by up to 0.04 eV, except that a state with a trapped or a widely spread carrier kept one, and takes that change from a state without it. The results include those changes, while the structures and the relaxation that follows a capture are the first cell's. Any other charge takes the change of the nearest one that was repeated without a trapped carrier. Counting from the valence-band top, the first cell alone gave (+1/−1) at 0.15 eV; (−1/−2) at 1.10 eV. A still larger cell might move (−1/−2) and the formation energy by up to as much again, either way.", "At the level (−1/−2) the hole is localised on and around one Sb (one with 3 Al and 1 Na neighbours). Its energy is taken from the orbital that it empties, in the distorted cell with that orbital filled, since r²SCAN would spread it out, and moves with the valence-band top from r²SCAN to HSE06. At a charge of +1 the hole has a wide orbital made of the band's own states, so that hole's energy is counted from the valence-band top, and moves with it from r²SCAN to HSE06.", "At a charge of −2, it has 2 As at 2.65 Å and 2 Sb at 2.86 Å, where Al had 2 As at 2.50 Å and 2 Sb at 2.63 Å, and lies 0.4 Å off the site. At a charge of +1, with one unpaired electron and 36% of the atoms' spin on one As, it has 2 As at 2.66 to 2.69 Å and 2 Sb at 3.14 Å, where Al had 2 As at 2.50 Å and 2 Sb at 2.63 Å, and lies 1.0 Å off the site, and one As atom has moved 0.8 Å away from the defect's site. At a charge of −1 the defect has the localised hole. 32% of its orbital is on one Sb, with 46% in all on three more Sb, up to 7.1 Å away. The first Sb's 3 bonds to Al, of 2.59 Å, lengthen by between 0.02 and 0.06 Å, and its bond to Na, of 2.87 Å, lengthens by 0.05 Å.", "These energies put the crystal 37 meV per atom above its competing phases of other formulas, so it is taken as level with them, which narrows the chemical potentials' range or fixes them.", "The following capture's numbers are only for information, and aren't settled, since the carrier is loosely trapped, and in an earlier test in GaN such a one's emission came out 0.8 eV too low, or 23% of its gap. At a charge of −1 the defect can capture an electron from the conduction-band bottom, which frees 0.39 eV. The atoms then move, by 1.7 amu^½ Å in mass-weighted distance, and give 0.15 eV to phonons, so the emission peaks at 0.24 eV. Of that relaxation, 0.04 eV is the correction for the cell's size, mostly for the ions' polarisation beyond it. The motion and its forces are only those within the cell. By the forces that set off that motion, the phonons' mean energy is 34 meV, and so the Huang–Rhys factor is 4.6. That makes the band 0.17 eV wide at half its height in the cold, and 0.22 eV at 300 K. The two states' parabolas cross 0.09 eV up, which is the classical barrier to capture without light. Any error in HSE06's gap passes into these energies.", "The energy at a charge of +1 turns on whether one of its orbitals shifts with a band edge from r²SCAN to HSE06, so neither that nor its levels are settled. Whether a charge more positive than −1 is stable isn't known, since that turns on an energy that this method can't give.", "These numbers aren't settled, and are only for information. With the Fermi level at the valence-band top, the formation energy came out at 2.98 eV at a charge of +2, 2.52 eV at +1 and 2.75 eV at 0. Counted from the valence-band top, the runs put the level (+1/−1) at 0.18 eV.", "In GaN, two holes that spread as far over their neighbours as this one still came out about 0.2 eV too deep, or 6% of its gap, in the larger supercell.", "The chemical potentials rest on energies at 0 K in r²SCAN+rVV10, by our DFT code, of the elements, the host and any competing phases, each relaxed within its symmetry and searched for lower magnetic states in small cells. Those phases were picked from lists of known and predicted crystals by earlier calculations and learned potentials' estimates, so one may have been missed. Unmeasured cells that seem to be only the host with a little of the guest weren't counted."], "on HSE06": ["Our DFT code then relaxed the perfect cell and eight of the defect's structures in HSE06, on the same lattice but without dispersion forces. The perfect cell's atoms moved by up to 0.01 Å, which gained 0.01 eV, and the defect's structures were given the same moves beforehand. The valence-band top and the gap of 1.34 eV are HSE06's by our DFT code for the crystal's own cell, whose atoms were relaxed likewise, but on a k-mesh and with its symmetry kept. That widened the gap by 0.01 eV.", "A carrier is widely spread in the hybrid. In so small a cell such a hole's exchange with itself and the size correction tend to make its level too deep, and it may really be shallow. The levels beside a charge of +1 aren't settled.", "A charge of +1 isn't counted, since its last carriers are probably the band's own, which only so small a cell holds near the defect.", "At each structure's end our DFT code searched for a lower electronic state, with the net spin free. The atoms were held in that search, so it can miss a state that is lower only once they have moved. For the states that count it found none more than 0.03 eV lower.", "With r²SCAN+rVV10, VASP also relaxed the states that are stable or nearly so in a larger supercell, of 96 atoms whose images lie 14.5 Å apart, and corrected them likewise. That changed their energies by +0.11 eV at +1, +0.13 eV at 0, +0.15 eV at −1 and +0.01 eV at −2. In that cell they and the perfect crystal were last relaxed with four k-points in place of one, which by itself changed their energies by up to 0.04 eV, except that a state with a trapped or a widely spread carrier kept one, and takes that change from a state without it. HSE06 wasn't run in that cell, and its energies at those charges are given the same changes. A still larger cell might move a level by up to as much again, either way. Any other charge takes the change of the nearest one that was repeated without a trapped carrier. Where its own hole is spread and not trapped, that state takes the change of the one without it.", "As the Fermi level rises through the gap, the defect's charge seems to go from +1 to 0, then −1, then −2. (+1/0) isn't settled, and came out 0.15 eV above the valence-band top and 1.19 eV below the conduction-band bottom. (0/−1) lies 0.28 eV above the valence-band top and 1.06 eV below the conduction-band bottom. (−1/−2) lies 0.86 eV above the valence-band top and 0.49 eV below the conduction-band bottom.", "Counting from the valence-band top, the study from r²SCAN+rVV10's energies, in HSE06's gap of 1.33 eV on r²SCAN's structure, has (+1/−1) unsettled at 0.18 eV; (−1/−2) at 0.94 eV. That study's energy at a charge of −1 isn't plain r²SCAN's, whose self-interaction tends to spread a carrier. The trapped hole's energy is taken from its orbital, as calculated in the same structure without that carrier. Not all of that study's levels are settled.", "At a charge of −2, it has 2 As at 2.66 Å and 2 Sb at 2.86 Å, where Al had 2 As at 2.50 Å and 2 Sb at 2.62 Å, and lies 0.4 Å off the site. At a charge of −1, with one unpaired electron and 61% of the atoms' spin on two Sb, it has 2 As at 2.65 Å and 2 Sb at 2.93 Å, where Al had 2 As at 2.50 Å and 2 Sb at 2.62 Å, and lies 0.4 Å off the site. At a charge of 0, with two unpaired electrons and 55% of the atoms' spin on one As and two Sb, it has 2 As at 2.67 to 2.73 Å and 2 Sb at 3.02 Å, where Al had 2 As at 2.50 Å and 2 Sb at 2.62 Å, and lies 0.7 Å off the site, and one As atom has moved 0.7 Å away from the defect's site. At a charge of +1, with one unpaired electron and 43% of the atoms' spin on one As, it has 2 As at 2.65 to 2.71 Å and 2 Sb at 3.14 Å, where Al had 2 As at 2.50 Å and 2 Sb at 2.62 Å, and lies 1.0 Å off the site, and one As atom has moved 0.8 Å away from the defect's site, and two Sb have formed a bond of 3.32 Å.", "The defect's own relaxation in HSE06 gained 0.01 eV at +2, 0.02 eV at +1, 0.02 eV at 0, 0.01 eV at −1 and 0.01 eV at −2. At a charge of +1 and 0 a carrier has a wide orbital, which in so small a cell gains up to 0.11 eV too much by exchange with itself, so it may be bound that much less. With self-interaction taken out, the study in r²SCAN traps a hole 0.94 eV from the valence-band top, at a charge of −1. Methods can differ by half an eV or more on such a carrier, even on one structure.", "At a charge of −1 the defect can capture an electron from the conduction-band bottom, which frees 0.49 eV. The atoms then move, by 2.2 amu^½ Å in mass-weighted distance, and give 0.23 eV to phonons, so the emission peaks at 0.25 eV. Of that relaxation, 0.04 eV is the correction for the cell's size, mostly for the ions' polarisation beyond it. The motion and its forces are only those within the cell. By the forces that set off that motion, the phonons' mean energy is 34 meV, and so the Huang–Rhys factor is 6.9. That makes the band 0.21 eV wide at half its height in the cold, and 0.28 eV at 300 K. The two states' parabolas cross 0.07 eV up, which is the classical barrier to capture without light. Any error in HSE06's gap passes into these energies. Stiff modes rule the phonons' mean energy, so the Huang–Rhys factor is a lower bound. By these energies so much of what the capture frees goes to phonons that it would hardly give light, so its peak and width are only for information. This hybrid's light, as it's calculated here, wasn't checked against measurement. This capture's relaxation rests on one k-point in the first supercell, and has no usable check on more. ", "The search can miss holes that are trapped on separate anions, and the hybrid was given a further start for them only where its notes say so, on one choice of atoms. So a state with several holes may lie lower than any here, by some tenths of an eV or more, which would move or add levels on the valence band's side."], "on DD-RSH-CAM": ["Our DFT code then relaxed the perfect cell and eight of the defect's structures in DD-RSH-CAM, on the same lattice but without dispersion forces. The perfect cell's atoms moved by up to 0.01 Å, which gained 0.00 eV, and the defect's structures were given the same moves beforehand. The valence-band top and the gap of 1.42 eV are DD-RSH-CAM's by our DFT code for the crystal's own cell, whose atoms were relaxed likewise, but on a k-mesh and with its symmetry kept. That widened the gap by 0.01 eV. DD-RSH-CAM's share of exact exchange falls from 100% at short range to 11% at long range, which is the inverse of the crystal's electronic permittivity, and is half way between at 0.4 Å.", "A carrier is widely spread in the hybrid. In so small a cell such a hole's exchange with itself and the size correction tend to make its level too deep, and it may really be shallow. The levels beside a charge of +1 aren't settled.", "A charge of +1 isn't counted, since its last carriers are probably the band's own, which only so small a cell holds near the defect.", "At each structure's end our DFT code searched for a lower electronic state, with the net spin free. The atoms were held in that search, so it can miss a state that is lower only once they have moved. For the states that count it found none more than 0.03 eV lower.", "With r²SCAN+rVV10, VASP also relaxed the states that are stable or nearly so in a larger supercell, of 96 atoms whose images lie 14.5 Å apart, and corrected them likewise. That changed their energies by +0.11 eV at +1, +0.13 eV at 0, +0.15 eV at −1 and +0.01 eV at −2. In that cell they and the perfect crystal were last relaxed with four k-points in place of one, which by itself changed their energies by up to 0.04 eV, except that a state with a trapped or a widely spread carrier kept one, and takes that change from a state without it. DD-RSH-CAM wasn't run in that cell, and its energies at those charges are given the same changes. A still larger cell might move a level by up to as much again, either way. Any other charge takes the change of the nearest one that was repeated without a trapped carrier. Where its own hole is spread and not trapped, that state takes the change of the one without it.", "As the Fermi level rises through the gap, the defect's charge seems to go from +1 to 0, then −1, then −2. (+1/0) isn't settled, and came out 0.23 eV above the valence-band top and 1.20 eV below the conduction-band bottom. (0/−1) lies 0.34 eV above the valence-band top and 1.08 eV below the conduction-band bottom. (−1/−2) lies 0.92 eV above the valence-band top and 0.50 eV below the conduction-band bottom.", "Counting from the valence-band top, the study from r²SCAN+rVV10's energies, in HSE06's gap of 1.3 eV, has (+1/−1) unsettled at 0.18 eV; (−1/−2) at 0.94 eV. That puts (−1/−2) 0.39 eV below HSE06's conduction-band bottom. That study's energy at a charge of −1 isn't plain r²SCAN's, whose self-interaction tends to spread a carrier. The trapped hole's energy is taken from its orbital, as calculated in the same structure without that carrier. Not all of that study's levels are settled.", "At a charge of −2, it has 2 As at 2.65 Å and 2 Sb at 2.85 Å, where Al had 2 As at 2.50 Å and 2 Sb at 2.62 Å, and lies 0.4 Å off the site. At a charge of −1, with one unpaired electron and 61% of the atoms' spin on two Sb, it has 2 As at 2.64 Å and 2 Sb at 2.94 Å, where Al had 2 As at 2.50 Å and 2 Sb at 2.62 Å, and lies 0.5 Å off the site. At a charge of 0, with two unpaired electrons and 54% of the atoms' spin on one As and two Sb, it has 2 As at 2.67 to 2.73 Å and 2 Sb at 3.02 Å, where Al had 2 As at 2.50 Å and 2 Sb at 2.62 Å, and lies 0.7 Å off the site, and one As atom has moved 0.7 Å away from the defect's site. At a charge of +1, with one unpaired electron and 40% of the atoms' spin on one As, it has 2 As at 2.65 to 2.70 Å and 2 Sb at 3.14 Å, where Al had 2 As at 2.50 Å and 2 Sb at 2.62 Å, and lies 1.0 Å off the site, and one As atom has moved 0.8 Å away from the defect's site, and two Sb have formed a bond of 3.31 Å.", "The defect's own relaxation in DD-RSH-CAM gained 0.01 eV at +2, 0.01 eV at +1, 0.02 eV at 0, 0.01 eV at −1 and 0.01 eV at −2. At a charge of +1 and 0 a carrier has a wide orbital, which in so small a cell gains up to 0.18 eV too much by exchange with itself, so it may be bound that much less. With self-interaction taken out, the study in r²SCAN traps a hole 0.94 eV from the valence-band top, at a charge of −1. Methods can differ by half an eV or more on such a carrier, even on one structure.", "At a charge of −1 the defect can capture an electron from the conduction-band bottom, which frees 0.50 eV. The atoms then move, by 2.4 amu^½ Å in mass-weighted distance, and give 0.21 eV to phonons, so the emission peaks at 0.29 eV. Of that relaxation, 0.04 eV is the correction for the cell's size, mostly for the ions' polarisation beyond it. The motion and its forces are only those within the cell. By the forces that set off that motion, the phonons' mean energy is 33 meV, and so the Huang–Rhys factor is 6.5. That makes the band 0.20 eV wide at half its height in the cold, and 0.26 eV at 300 K. The two states' parabolas cross 0.10 eV up, which is the classical barrier to capture without light. Any error in DD-RSH-CAM's gap passes into these energies. Stiff modes rule the phonons' mean energy, so the Huang–Rhys factor is a lower bound. This hybrid's light, as it's calculated here, wasn't checked against measurement. This capture's relaxation rests on one k-point in the first supercell, and has no usable check on more. ", "The search can miss holes that are trapped on separate anions, and the hybrid was given a further start for them only where its notes say so, on one choice of atoms. So a state with several holes may lie lower than any here, by some tenths of an eV or more, which would move or add levels on the valence band's side."]}, "run_times": ["HSE06 single point, with a search for lower states, in our DFT code, 2 runs (48 atoms): 96 to 182 s each on 8 vCPUs (Intel Xeon).", "HSE06 relaxation, with a search for lower states, in our DFT code, 9 runs (48 atoms): 189 to 3,050 s each on 8 vCPUs (AMD EPYC, Intel Xeon).", "HSE06 band edges of the host in our DFT code (4 atoms): 5 s on 16 vCPUs (AMD EPYC).", "HSE06 relaxation of the host's own cell in our DFT code (4 atoms): 9 s on 8 vCPUs (AMD EPYC).", "HSE06 band edges of the host in our DFT code (4 atoms): 7 s on 8 vCPUs (AMD EPYC).", "DD-RSH-CAM single point, with a search for lower states, in our DFT code, 2 runs (48 atoms): 140 to 167 s each on 8 vCPUs (Intel Xeon).", "DD-RSH-CAM relaxation, with a search for lower states, in our DFT code, 9 runs (48 atoms): 118 to 3,113 s each on 8 vCPUs (AMD EPYC, Intel Xeon).", "DD-RSH-CAM band edges of the host in our DFT code (4 atoms): 6 s on 16 vCPUs (AMD EPYC).", "DD-RSH-CAM relaxation of the host's own cell in our DFT code (4 atoms): 16 s on 8 vCPUs (Intel Xeon).", "DD-RSH-CAM band edges of the host in our DFT code (4 atoms): 11 s on 8 vCPUs (AMD EPYC).", "HSE06 single point of a reference in our DFT code, 2 runs (1 atoms): 11 to 14 s each on 8 vCPUs (AMD EPYC).", "r²SCAN+rVV10 single point, with a search for lower states, in our DFT code, 4 runs (48 atoms): 51 to 112 s each on 8 vCPUs (AMD EPYC, Intel Xeon).", "r²SCAN+rVV10 single point of a reference in our DFT code, 2 runs (1 atoms): 3 to 4 s each on 8 vCPUs (AMD EPYC)."]}